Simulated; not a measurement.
{"material": "amorphous SiO₂/largely crystalline HfO₂ with an oxide layer of 75% La and 25% Ac", "family": "dipole layers between amorphous silica and largely crystalline hafnia", "design": {"dopant": "Ac", "codopant": "La", "share": 75}, "added_cations_1e14_per_cm2": {"Ac": 1.81, "La": 5.44}, "method": "Learned potentials made this structure. NEP89 quenched the two films, and PET-MAD relaxed them, and then, with every mass set to 25 u, melted the middle of the stack at 5000 K, held it at 3200 K for 4.5 ps, cooled it to 1400 K in 9 ps and then to 100 K, and relaxed it. r²SCAN at 500 eV (PAW, Γ point, dipole correction) then relaxed it for up to 12 steps, towards 0.12 eV/Å. Atoms tagged 0 stayed where the potentials put them, and those tagged 2 moved as one body. The undoped stacks' and crystalline oxides' values were calculated beforehand in the DFT code, with the same PAW files. A threshold shift is the vacuum step of a blank, which is the same stack with a layer of HfO₂, less this stack's.", "check_against_measurements": "This method missed its check: for six elements, differences between mean shifts were 0.32 V off, where 0.25 was allowed and predicting no change gives 0.44. That supports a large change's direction, and not its size. The other quantities are unchecked. No measured shift was compared for Ac.", "limits": "There is no silicon channel, gate metal or fixed charge, and the layer was put at the interface by hand. The potentials have no explicit long-range electrostatics. PET-MAD's energies favour large dipoles more than r²SCAN's do, so it probably exaggerates differences between layers. The slab's free faces can set its gap. The melt's height is fixed by an assumed volume for each oxide, which the added thickness mostly repeats.", "note": "This is one small glass. Its step scatters from glass to glass by 0.6 to 1.2 V, depending on the layer, so only the mean of many is a prediction. A state's shares are as the DFT code divides it among the atoms, and another division would give other shares.", "zero_of_the_shifts": "The blank only adds HfO₂ to HfO₂, which should shift nothing, yet its vacuum step lies 0.26 ± 0.05 V from that of the stack with no layer, for an unknown cause. So the zero of these shifts is unsure by about that much, and those from the blank were mostly more negative than the measured ones.", "threshold_shift_of_all_cells_V": {"mean": -0.598, "standard_error": 0.068, "cells": 128, "mean_from_the_stack_with_no_layer": -0.333}, "r2SCAN": {"vacuum_step_hafnia_less_silica_eV": -1.862, "slab_gap_eV": 3.898, "highest_filled_state_shares": {"O": 0.96, "Si": 0.04, "Hf": 0.0, "La": 0.0, "Ac": 0.0}, "lowest_empty_state_shares": {"O": 0.48, "Si": 0.0, "Hf": 0.4, "La": 0.11, "Ac": 0.01}, "threshold_shift_V": 1.095, "largest_force_left_eV_per_angstrom": 0.117, "dopants": {"Ac": {"effective_coordination_number": 5.14, "oxygen_bond_angstrom": 2.497, "share_of_its_oxygens_on_Si": 0.4, "share_of_its_oxygens_on_Hf": 0.5}, "La": {"effective_coordination_number": 4.84, "oxygen_bond_angstrom": 2.4, "share_of_its_oxygens_on_Si": 0.48, "share_of_its_oxygens_on_Hf": 0.48}}, "Si_O_Si_bridges": 43, "oxygens_on_one_Si": 11, "O_O_bonds": 0}, "structure_from_the_learned_potentials": {"cell_angstrom": [10.5, 10.5, 30.0], "elements": "O Si Si O O Si Si O O Si O O O O O O Si Si O O O O O Si O O O O O Si O O Si Si Si O O O O O Si O Si O O Si O Si O O O O O O Si Si Si O Si O Si O O O O O Si Si Si O O O O O Hf O O O O O Hf O Hf O Hf O O O O Hf O O O O O Hf O Hf Hf O Hf O O Hf Hf O O O O Hf O O Hf O O Hf Hf O Hf Hf O Hf Hf O O O Hf O O O O Hf O Hf O O Hf Hf O O O O O O O La La Ac O O O O O La O O O La La La Ac O O O", "tags": "10001001011011011111001100001111101001110010110010011001110010110010011122221221212122121122222112222121121211221221121211111121211221122211111111111111111111111111", "positions_angstrom": [[4.334, 3.118, 12.301], [0.858, 0.258, 6.771], [0.683, 7.931, 6.423], [0.767, 7.976, 8.053], [6.238, 3.339, 18.757], [5.648, 7.048, 6.678], [1.409, 3.101, 6.836], [4.499, 9.224, 11.485], [6.904, 7.275, 5.625], [2.661, 9.231, 13.914], [2.017, 8.922, 10.287], [8.52, 2.298, 8.299], [6.08, 1.71, 16.685], [3.894, 1.998, 14.915], [2.857, 6.079, 8.143], [1.421, 3.339, 11.168], [3.159, 8.274, 11.205], [6.219, 3.256, 17.087], [8.809, 7.719, 11.605], [9.496, 10.246, 12.154], [10.346, 3.455, 6.578], [1.143, 9.414, 5.889], [2.487, 6.172, 15.729], [9.61, 0.354, 10.615], [4.306, 6.373, 6.022], [8.108, 4.556, 7.077], [7.948, 8.412, 7.71], [8.141, 2.042, 5.825], [8.163, 0.947, 10.264], [7.6, 2.504, 9.796], [7.633, 5.368, 12.08], [1.778, 5.099, 13.167], [6.06, 8.846, 11.124], [8.178, 8.204, 6.089], [8.572, 8.989, 12.634], [1.36, 10.481, 8.294], [1.685, 6.778, 5.895], [3.254, 1.887, 10.206], [6.353, 9.499, 9.696], [0.45, 1.265, 10.356], [8.206, 0.493, 6.379], [6.148, 6.028, 7.826], [8.78, 4.212, 12.169], [6.993, 0.261, 7.474], [2.562, 8.002, 12.722], [1.662, 2.282, 9.954], [1.627, 2.932, 8.423], [8.802, 3.104, 6.902], [9.949, 9.5, 9.753], [5.395, 8.51, 7.407], [6.852, 3.969, 9.328], [8.595, 3.195, 10.968], [3.823, 7.034, 10.42], [9.749, 0.4, 6.893], [2.838, 5.842, 6.549], [4.476, 2.957, 10.66], [7.803, 6.574, 11.001], [6.335, 7.274, 11.032], [6.639, 9.308, 8.142], [1.596, 1.596, 6.203], [1.167, 4.817, 11.686], [2.412, 4.269, 6.263], [6.958, 9.463, 12.364], [5.903, 2.152, 10.446], [9.667, 7.594, 5.9], [8.064, 9.692, 5.384], [3.156, 5.736, 9.698], [0.899, 9.18, 9.144], [7.376, 5.182, 8.394], [8.206, 6.124, 9.489], [10.108, 5.174, 11.924], [4.05, 4.4, 9.956], [4.606, 6.524, 22.804], [4.276, 8.274, 24.615], [3.128, 10.024, 24.189], [7.085, 4.774, 24.569], [0.68, 6.4, 18.914], [9.529, 8.277, 24.612], [7.128, 10.028, 22.61], [8.376, 4.734, 20.934], [0.464, 1.274, 23.083], [3.145, 6.057, 18.434], [5.72, 4.774, 23.091], [8.449, 8.116, 20.66], [3.13, 3.024, 24.187], [1.833, 4.78, 24.565], [1.453, 0.538, 18.515], [7.134, 6.518, 22.608], [6.86, 9.971, 19.032], [7.901, 10.141, 20.693], [4.604, 3.024, 22.796], [4.602, 10.027, 22.805], [9.855, 6.528, 22.8], [1.831, 1.274, 24.555], [9.528, 4.78, 24.616], [1.756, 10.14, 20.343], [3.251, 4.937, 20.7], [8.384, 6.525, 24.192], [5.719, 1.276, 23.094], [9.526, 1.27, 24.611], [8.382, 3.025, 24.198], [6.111, 1.093, 20.921], [1.878, 3.028, 22.603], [2.137, 3.148, 20.486], [9.782, 8.014, 19.159], [7.134, 3.025, 22.611], [9.789, 10.02, 19.585], [9.854, 3.028, 22.807], [3.428, 0.668, 20.467], [10.105, 1.481, 18.952], [9.848, 10.024, 22.794], [7.087, 8.274, 24.561], [1.645, 5.187, 17.174], [1.878, 10.022, 22.602], [1.883, 6.524, 22.603], [7.319, 2.99, 20.468], [7.082, 6.52, 20.478], [4.273, 1.279, 24.615], [4.652, 4.743, 19.14], [3.13, 6.523, 24.19], [8.596, 6.279, 18.972], [4.892, 9.907, 19.922], [2.219, 6.692, 20.364], [6.163, 8.018, 16.338], [0.756, 4.751, 21.008], [9.336, 1.166, 17.136], [0.469, 4.778, 23.088], [10.293, 5.48, 16.333], [1.835, 8.276, 24.56], [4.853, 4.163, 16.865], [0.772, 8.217, 20.825], [8.382, 10.024, 24.191], [7.084, 1.279, 24.57], [9.836, 4.765, 19.588], [8.69, 1.481, 20.605], [4.275, 4.77, 24.61], [0.468, 8.278, 23.084], [5.716, 8.276, 23.091], [1.831, 3.47, 16.198], [8.829, 3.207, 18.887], [5.868, 4.751, 20.906], [3.495, 3.028, 19.01], [0.838, 1.459, 20.907], [3.183, 8.498, 20.028], [8.938, 3.57, 13.629], [3.965, 8.011, 16.729], [3.361, 1.563, 17.156], [9.676, 3.134, 15.733], [1.564, 8.742, 14.996], [7.482, 4.016, 16.406], [9.001, 8.336, 17.375], [2.551, 0.107, 13.113], [0.837, 3.413, 18.843], [0.464, 6.943, 14.291], [4.395, 9.981, 17.97], [8.917, 8.482, 14.121], [5.856, 8.314, 20.952], [7.622, 6.433, 16.83], [4.624, 0.867, 13.076], [3.523, 4.111, 14.421], [7.394, 10.106, 16.714], [5.976, 6.314, 18.767], [1.726, 5.747, 10.489], [4.101, 9.254, 14.689]]}, "structure_after_r2SCAN": {"cell_angstrom": [10.5, 10.5, 30.0], "elements": "O Si Si O O Si Si O O Si O O O O O O Si Si O O O O O Si O O O O O Si O O Si Si Si O O O O O Si O Si O O Si O Si O O O O O O Si Si Si O Si O Si O O O O O Si Si Si O O O O O Hf O O O O O Hf O Hf O Hf O O O O Hf O O O O O Hf O Hf Hf O Hf O O Hf Hf O O O O Hf O O Hf O O Hf Hf O Hf Hf O Hf Hf O O O Hf O O O O Hf O Hf O O Hf Hf O O O O O O O La La Ac O O O O O La O O O La La La Ac O O O", "tags": "10001001011011011111001100001111101001110010110010011001110010110010011122221221212122121122222112222121121211221221121211111121211221122211111111111111111111111111", "positions_angstrom": [[4.546, 3.21, 11.993], [0.858, 0.258, 6.771], [0.683, 7.931, 6.423], [0.767, 7.976, 8.053], [6.793, 3.282, 18.234], [5.648, 7.048, 6.678], [1.409, 3.101, 6.836], [4.545, 9.133, 11.392], [6.904, 7.275, 5.625], [2.719, 9.469, 13.84], [2.041, 8.871, 10.254], [8.52, 2.298, 8.299], [6.623, 1.725, 16.116], [4.426, 2.147, 14.471], [2.857, 6.079, 8.143], [1.519, 3.227, 11.217], [3.171, 8.233, 11.191], [6.82, 3.252, 16.555], [8.851, 7.651, 11.554], [9.517, 10.219, 12.151], [10.346, 3.455, 6.578], [1.143, 9.414, 5.889], [2.913, 6.339, 15.371], [9.633, 0.343, 10.612], [4.306, 6.373, 6.022], [8.108, 4.556, 7.077], [7.948, 8.412, 7.71], [8.141, 2.042, 5.825], [8.191, 0.943, 10.282], [7.622, 2.478, 9.729], [7.71, 5.294, 12.07], [2.044, 5.158, 12.99], [6.101, 8.738, 11.093], [8.178, 8.204, 6.089], [8.615, 8.924, 12.562], [1.36, 10.481, 8.294], [1.685, 6.778, 5.895], [3.309, 1.836, 10.091], [6.428, 9.442, 9.706], [0.48, 1.233, 10.346], [8.206, 0.493, 6.379], [6.148, 6.028, 7.826], [8.823, 4.082, 12.091], [6.993, 0.261, 7.474], [2.621, 8.13, 12.73], [1.702, 2.235, 9.931], [1.627, 2.932, 8.423], [8.802, 3.104, 6.902], [9.955, 9.479, 9.766], [5.395, 8.51, 7.407], [6.852, 3.969, 9.328], [8.707, 3.244, 10.757], [3.749, 6.875, 10.542], [9.749, 0.4, 6.893], [2.838, 5.842, 6.549], [4.552, 2.937, 10.386], [7.845, 6.497, 10.98], [6.356, 7.164, 11.022], [6.639, 9.308, 8.142], [1.596, 1.596, 6.203], [1.249, 4.733, 11.658], [2.412, 4.269, 6.263], [6.994, 9.375, 12.321], [5.932, 2.038, 10.186], [9.667, 7.594, 5.9], [8.064, 9.692, 5.384], [3.108, 5.663, 9.658], [0.899, 9.18, 9.144], [7.376, 5.182, 8.394], [8.251, 6.095, 9.465], [10.204, 5.014, 12.077], [4.044, 4.341, 9.703], [5.205, 6.491, 22.242], [4.875, 8.24, 24.053], [3.726, 9.991, 23.627], [7.684, 4.741, 24.006], [1.247, 6.391, 18.398], [10.128, 8.244, 24.05], [7.726, 9.994, 22.047], [8.963, 4.7, 20.397], [1.062, 1.241, 22.52], [3.698, 6.0, 17.955], [6.319, 4.74, 22.528], [9.051, 8.059, 20.124], [3.729, 2.991, 23.624], [2.431, 4.746, 24.003], [2.046, 0.491, 17.982], [7.732, 6.485, 22.045], [7.476, 9.941, 18.502], [8.517, 10.072, 20.138], [5.202, 2.991, 22.234], [5.201, 9.994, 22.242], [10.454, 6.495, 22.237], [2.43, 1.241, 23.993], [10.127, 4.746, 24.053], [2.357, 10.097, 19.785], [3.834, 4.881, 20.188], [8.982, 6.491, 23.63], [6.317, 1.243, 22.532], [10.125, 1.237, 24.048], [8.981, 2.992, 23.635], [6.687, 1.078, 20.375], [2.477, 2.995, 22.04], [2.717, 3.1, 19.914], [10.346, 7.962, 18.585], [7.732, 2.992, 22.049], [10.377, 9.96, 19.03], [10.453, 2.995, 22.245], [4.001, 0.662, 19.961], [10.679, 1.424, 18.424], [10.447, 9.991, 22.232], [7.686, 8.241, 23.999], [2.159, 5.169, 16.735], [2.477, 9.988, 22.04], [2.481, 6.491, 22.04], [7.915, 2.934, 19.912], [7.662, 6.492, 19.92], [4.871, 1.246, 24.052], [5.232, 4.702, 18.625], [3.729, 6.49, 23.628], [9.133, 6.237, 18.424], [5.513, 9.942, 19.426], [2.793, 6.645, 19.837], [6.57, 7.972, 15.835], [1.33, 4.731, 20.441], [9.923, 1.132, 16.615], [1.068, 4.745, 22.526], [10.788, 5.414, 15.948], [2.434, 8.243, 23.997], [5.52, 4.262, 16.332], [1.373, 8.185, 20.296], [8.98, 9.99, 23.629], [7.683, 1.245, 24.008], [10.377, 4.726, 19.031], [9.279, 1.423, 20.09], [4.874, 4.737, 24.047], [1.066, 8.245, 22.522], [6.315, 8.242, 22.528], [2.422, 3.523, 15.703], [9.396, 3.138, 18.387], [6.461, 4.711, 20.362], [4.066, 3.007, 18.444], [1.42, 1.415, 20.359], [3.773, 8.462, 19.412], [8.824, 3.189, 13.398], [4.481, 8.002, 16.494], [3.948, 1.474, 16.609], [10.282, 3.03, 15.184], [1.571, 9.018, 14.866], [8.141, 4.006, 16.015], [9.564, 8.243, 16.819], [2.622, 0.274, 12.926], [1.401, 3.377, 18.298], [0.78, 7.056, 14.184], [5.026, 10.045, 17.508], [8.958, 8.452, 14.051], [6.457, 8.299, 20.41], [8.072, 6.391, 16.279], [4.791, 0.922, 12.703], [4.048, 4.297, 14.038], [7.966, 10.064, 16.108], [6.495, 6.325, 18.261], [1.632, 5.582, 10.338], [4.154, 9.544, 14.61]]}, "run_times": ["melt and quench of 2 cells with the learned potential PET-MAD, 64 runs (164 atoms): 1,995 to 6,386 s each on 4 vCPUs (AMD EPYC, Intel Xeon).", "r²SCAN relaxation, 128 runs (164 atoms): 280 to 3,078 s each on 16 vCPUs (AMD EPYC, Intel Xeon).", "HSE06 single point, 4 runs (164 atoms): 790 to 1,304 s each on 16 vCPUs (AMD EPYC, Intel Xeon)."]}